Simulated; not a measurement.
{"formula": "CsCoAmSe3", "space_group": "Cmcm", "property": "Bader charges", "method": {"name": "r²SCAN+rVV10, with Bader's analysis of the density", "program": "our DFT code", "known_error": "In our tests on over 100 crystals, our DFT code's and VASP's mean charges of an element differed by 0.01 e in the median, and by about 0.3 e at most, in perchlorates, where our DFT code's match a calculation with all the electrons."}, "notes": ["A Bader charge is not an oxidation state: in a salt it's usually smaller, and in an alloy it also counts how the atoms share the space.", "Our own script averages the atoms' charges, and gives any maximum of the density on a bond between two like atoms of a non-metal or metalloid to those atoms.", "Electrons between the atoms, as in an electride, count as an atom's unless the density has a maximum there.", "The values leave out spin–orbit coupling.", "The remaining notes are on the crystal's structure and ground state.", "Nearly all the compounds of Am from which the hull is built are copies of like elements' compounds, so a missing competing phase is likelier than usual.", "A partly filled 5f shell has several states in r²SCAN, and a calculation can end in one that is up to 0.1 eV per atom above the lowest, with another gap and another ranking of the magnetic orders. In our tests against measurement, r²SCAN bound trivalent americium too weakly, by about 0.8 eV for each Am atom, and tetravalent by 0.4. So it can make americium divalent where it really isn't.", "The ground state's moments on americium are the spins alone, without the orbital moments that spin–orbit coupling brings. In trivalent americium, the usual kind, the orbital moment cancels the spin, so americium may really have no moment.", "r²SCAN puts the filled 5f levels of americium too high and the empty ones too low, which can close a gap.", "Without a U, r²SCAN+rVV10 can turn an insulating sulfide or selenide with moments into a metal, as r²SCAN did GaV₄S₈ in our tests, though most such metals had no gap in HSE06 either.", "r²SCAN+rVV10 can give a metal moments that are too large, or that the real one lacks, and can choose the wrong order."], "caution": "The crystal's structure or ground state is in some doubt; see the notes after the results.", "values": {"mean_charges_e": {"Cs": 0.8, "Co": 0.7, "Am": 1.61, "Se": -1.04}, "mean_basin_volumes_Å3": {"Cs": 37.6, "Co": 14.2, "Am": 20.3, "Se": 35.6}}, "structure": {"cell": {"a": 4.152, "b": 15.706, "c": 10.975}, "sites": [["Cs", "4c", 0, 0.2616, 0.25], ["Co", "4c", 0, 0.5353, 0.25], ["Am", "4a", 0, 0, 0], ["Se", "4c", 0, 0.946, 0.25], ["Se", "8f", 0, 0.3818, 0.5658]], "relaxed_in": "r²SCAN+rVV10", "starting_structure": "a guess, made by putting other elements into another crystal's structure, with its cell estimated from like compounds, by learned potentials and a fit to DFT's volumes"}, "ground_state": {"method": "r²SCAN+rVV10", "program": "our DFT code", "energy_above_hull_meV_per_atom": 0, "magnetic_order": "antiferromagnetic", "kind_of_order_is_decided_in_this_method": false}, "notes_on_the_results": {"notes": ["The remaining notes are on the crystal's structure and ground state.", "The magnetic order is undecided, since the lowest states are too close to rank with confidence.", "Spin–orbit coupling takes the ground state's density of states at the Fermi level from 0.41 to 0.52 per eV per atom."]}, "run_times": {"this_property": ["Our DFT code, r²SCAN+rVV10 single point with Bader charges (24 atoms, 144 k-points, spin-polarised): 6.3 min on 16 vCPUs (Intel Xeon)."]}}